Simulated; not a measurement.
{"formula": "Bi2TeS5", "space_group": "Cmcm", "property": "Seebeck coefficient against doping and temperature", "of": {"carriers": "holes"}, "method": {"name": "Boltzmann equation at a constant relaxation time, on r²SCAN's bands with spin–orbit coupling and without rVV10", "program": "The DFT code and BoltzTraP2 26.3.1", "known_error": "In our tests on 18 doped crystals with gaps under 1 eV in r²SCAN, it missed 76 measured coefficients by 24 μV/K in the median, and nine in ten by under 100. Our checks add no k-points between the lines that a note describes, so a value can occasionally be off by several times what they show, above all where many bands cross near an edge, as in a supercell."}, "notes": ["The undoped values hang on the gap, and the coefficient above all on the assumption that electrons and holes have the same relaxation time. At 300 K they hold only for a perfect crystal, since a real one's defects can outnumber so few carriers.", "Each mass is that of one parabolic band with as many holes and the same conductivity or Seebeck coefficient. Those are of the holes alone, and count the undoped crystal's own among them.", "While one sign of carrier conducts, the coefficient depends on how the relaxation time changes with energy, and not on its length. The second set of values has scattering in proportion to the density of states, which in doped crystals missed measurements by more, nearly always falling short, and sometimes had the wrong sign.", "The highest power factor is sought among the dopings of 10¹⁷ to 10²¹ per cm³ that give the coefficient the carriers' own sign, and leave the Fermi level within 0.5 eV of the gap.", "Doping only moves the Fermi level in the static crystal's bands, which is crude at 10²¹ per cm³. Phonon drag and polarons are left out, and whether the crystal can be so doped or so heated isn't calculated.", "The remaining notes are on the crystal's structure and ground state.", "The ground state's two gaps alone don't show whether spin–orbit coupling has inverted the bands.", "Without spin–orbit coupling, the gap in r²SCAN+rVV10 of a compound of Pb, Bi or Po can be far wider than the real one, as it is in PbTe and Bi₂Te₃."], "caution": "Some of these results are doubtful; see the notes after them.", "structure": {"cell": {"a": 5.502, "b": 13.951, "c": 12.69}, "sites": [["Bi", "8f", 0, 0.1678, 0.0675], ["Te", "4c", 0, 0.8341, 0.25], ["S", "4c", 0, 0.2904, 0.25], ["S", "8f", 0, 0.0522, 0.6133], ["S", "8f", 0, 0.3144, 0.5579]], "relaxed_in": "r²SCAN+rVV10", "starting_structure": "a calculated one from the Alexandria database"}, "values": {"net_doping_per_cm3": [1e+18, 1e+19, 1e+20, 1e+21], "seebeck_coefficient_microvolt_per_K": {"300 K": [571, 376, 191, 39], "600 K": [-189, 268, 263, 94], "900 K": [-187, -133, 226, 130]}, "seebeck_coefficient_with_scattering_by_density_of_states_microvolt_per_K": {"300 K": [486, 297, 128, 12], "600 K": [-370, -81, 199, 51], "900 K": [-273, -276, -22, 79]}, "seebeck_coefficient_by_axis_microvolt_per_K": {"a": {"300 K": [571, 376, 191, 39], "600 K": [-208, 253, 262, 91], "900 K": [-202, -152, 214, 125]}, "b": {"300 K": [573, 377, 195, 50], "600 K": [282, 434, 276, 107], "900 K": [206, 268, 312, 142]}, "c": {"300 K": [574, 378, 186, 34], "600 K": [-148, 289, 263, 114], "900 K": [-111, -47, 270, 171]}}, "conductivity_over_relaxation_time_1e18_per_ohm_m_s": {"300 K": [0.054, 0.53, 5.0, 30], "600 K": [0.44, 0.5, 3.8, 27], "900 K": [2.7, 2.4, 3.4, 24]}, "conductivity_over_relaxation_time_by_axis_1e18_per_ohm_m_s": {"a": {"300 K": [0.14, 1.4, 13, 77], "600 K": [1.2, 1.3, 9.5, 68], "900 K": [7.4, 6.4, 8.7, 59]}, "b": {"300 K": [0.013, 0.12, 1.1, 7.9], "600 K": [0.041, 0.1, 0.92, 7.2], "900 K": [0.2, 0.23, 0.8, 6.5]}, "c": {"300 K": [0.012, 0.12, 1.1, 5.5], "600 K": [0.086, 0.11, 0.8, 5.6], "900 K": [0.47, 0.42, 0.74, 5.6]}}, "undoped_seebeck_coefficient_microvolt_per_K": {"300 K": -396, "600 K": -246, "900 K": -192}, "undoped_seebeck_coefficient_with_scattering_by_density_of_states_microvolt_per_K": {"300 K": -634, "600 K": -376, "900 K": -272}, "undoped_seebeck_coefficient_by_axis_microvolt_per_K": {"a": {"300 K": -419, "600 K": -261, "900 K": -206}, "b": {"300 K": 264, "600 K": 210, "900 K": 197}, "c": {"300 K": -379, "600 K": -207, "900 K": -117}}, "undoped_conductivity_over_relaxation_time_1e18_per_ohm_m_s": {"300 K": 0.0043, "600 K": 0.49, "900 K": 2.8}, "undoped_conductivity_over_relaxation_time_by_axis_1e18_per_ohm_m_s": {"a": {"300 K": 0.012, "600 K": 1.3, "900 K": 7.6}, "b": {"300 K": 0.00038, "600 K": 0.038, "900 K": 0.2}, "c": {"300 K": 0.00091, "600 K": 0.094, "900 K": 0.48}}, "undoped_carriers_of_each_sign_per_cm3": {"300 K": 1.9e+16, "600 K": 2.5e+18, "900 K": 1.6e+19}, "fermi_level_below_the_valence_band_top_eV": {"300 K": [-0.1, -0.04, 0.02, 0.15], "600 K": [-0.22, -0.15, -0.03, 0.14], "900 K": [-0.25, -0.23, -0.11, 0.11]}, "conductivity_mass_in_electron_masses": {"300 K": [0.52, 0.53, 0.57, 0.93], "600 K": [0.72, 0.72, 0.75, 1.1], "900 K": [0.93, 0.93, 0.95, 1.2]}, "seebeck_mass_in_electron_masses": {"300 K": [1.9, 1.9, 1.9, 1.3], "600 K": [1.8, 1.8, 1.8, 1.7], "900 K": [1.8, 1.8, 1.8, 1.7]}, "highest_power_factor_over_relaxation_time_1e10_W_per_m_K2_s": {"300 K": 19, "600 K": 32, "900 K": 43}, "doping_at_that_power_factor_per_cm3": {"300 K": 1e+20, "600 K": 3e+20, "900 K": 6e+20}, "seebeck_coefficient_at_that_power_factor_microvolt_per_K": {"300 K": 163, "600 K": 176, "900 K": 165}, "gap_of_these_bands_eV": 0.39}, "ground_state": {"method": "r²SCAN+rVV10", "program": "dft", "energy_above_hull_meV_per_atom": 122, "magnetic_order": "none"}, "notes_on_the_results": {"notes": ["The undoped crystal's own electrons and holes change the coefficient by 10 μV/K or more up to 10¹⁹ per cm³ at 600 K and up to 10²⁰ at 900 K, and the second set's often at heavier doping and lower temperature too. Those values, of which some even have their sign reversed, hang on the gap, and on giving electrons and holes the same relaxation time. r²SCAN usually makes a gap too narrow. HSE06 gives these bands a gap of 0.59 eV.", "The bands have a gap of 0.39 eV, against a gap of 0.44 eV without spin–orbit coupling.", "The sums count the calculated bands' states within 1.2 eV of the band edges, with BoltzTraP2's limit on the Fermi function's argument (fd._FD_XMAX) set to 60. For the second set, our script finds the mean squared velocity at each energy in bins of 0.005 meV, on up to eight randomly shifted k-meshes.", "BoltzTraP2 interpolated the bands from 1,082 k-points that symmetry leaves distinct, and misses further points near the edges by about 1 meV. The crystal's lattice planes lie up to 12.7 Å apart, so each k-point near a band edge was put on a line of 16 across the zone, at right angles to those planes. As a check, the sums were repeated with lines of half as many, and with a Fourier series that is smoother from one line to the next, each time with other random shifts. That changes the given tables of Seebeck coefficients and conductivities by 5% or less, with a coefficient's size taken as at least 86 μV/K and at most 500.", "The values without an axis are for grains of all orientations side by side. It can conduct under 5% as well along b as it does at best, so the coefficient there is of little use, and a few carriers of the other sign can set it."]}, "run_times": {"this_property": ["r²SCAN single point, 2 runs (16 atoms): 19 s (24 k-points) and 22 s (80 k-points) on 4 vCPUs.", "r²SCAN single point with band energies, 2 runs (16 atoms, 48 k-points): 8 s (bands at 23 k-points) and 18 s (bands at 73 k-points) on 16 vCPUs (AMD EPYC).", "r²SCAN single point with band energies, 2 runs (16 atoms, 48 k-points, bands at 10 k-points): 17 to 18 s each on 4 vCPUs (AMD EPYC).", "r²SCAN+SOC single point with band energies, 5 runs (16 atoms, 48 k-points): from 24 s (bands at 23 k-points) to 1.7 min (bands at 131 k-points) on 16 vCPUs (AMD EPYC), summing to 6.0 min.", "r²SCAN+SOC single point with band energies, 3 runs (16 atoms, 48 k-points, bands at 205 k-points): 2.8 to 5.7 min each on 16 vCPUs (Intel Xeon), summing to 14 min.", "BoltzTraP2, band interpolation and Boltzmann transport, 3 runs (16 atoms, 15 bands): from 15 s (788 irreducible k-points) to 24 s (1,082 irreducible k-points) on 4 vCPUs (AMD EPYC), summing to 54 s.", "Together these used 5.6 vCPU-hours."]}}